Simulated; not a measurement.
{"formula": "Rb2SrUTe4", "space_group": "P2/m", "property": "Bader charges", "method": {"name": "r²SCAN+rVV10, with Bader's analysis of the density", "program": "our DFT code", "known_error": "In our tests on over 100 crystals, our DFT code's and VASP's mean charges of an element differed by 0.01 e in the median, and by about 0.3 e at most, in perchlorates, where our DFT code's match a calculation with all the electrons."}, "notes": ["A Bader charge is not an oxidation state: in a salt it's usually smaller, and in an alloy it also counts how the atoms share the space.", "Our own script averages the atoms' charges, and gives any maximum of the density on a bond between two like atoms of a non-metal or metalloid to those atoms.", "The values leave out spin–orbit coupling.", "The remaining notes are on the crystal's structure and ground state.", "A partly filled 5f shell has several states in r²SCAN, and a calculation can end in one that is up to 0.1 eV per atom above the lowest, with another gap and another ranking of the magnetic orders.", "The ground state's moments on uranium are the spins alone, without the orbital moments that spin–orbit coupling brings. The real moments on uranium, and their order, may be quite different, or they may vanish.", "With spin–orbit coupling a gap in r²SCAN+rVV10 is usually too narrow, so it needn't be nearer the real one than the gap without.", "r²SCAN+rVV10 can choose the wrong magnetic order, or give one to a crystal that really has none."], "caution": "The crystal's structure or ground state is in some doubt; see the notes after the results.", "structure": {"cell": {"a": 8.087, "b": 4.673, "c": 8.795, "beta": 107.55}, "sites": [["Rb", "1a", 0, 0, 0], ["Rb", "1e", 0.5, 0.5, 0], ["Sr", "1f", 0, 0.5, 0.5], ["U", "1g", 0.5, 0, 0.5], ["Te", "2m", 0.2598, 0, 0.7077], ["Te", "2n", 0.2817, 0.5, 0.2961]], "relaxed_in": "r²SCAN+rVV10", "starting_structure": "a calculated one from the Alexandria database"}, "values": {"mean_charges_e": {"Rb": 0.78, "Sr": 1.47, "U": 1.83, "Te": -1.22}, "mean_basin_volumes_Å3": {"Rb": 30.4, "Sr": 20.5, "U": 23.6, "Te": 53.0}}, "ground_state": {"method": "r²SCAN+rVV10", "program": "our DFT code", "energy_above_hull_meV_per_atom": 1, "magnetic_order": "ferromagnetic"}, "notes_on_the_results": {"notes": ["The remaining notes are on the crystal's structure and ground state.", "In r²SCAN+rVV10, a gap as narrow as this crystal's is often half the real one, or less."]}, "run_times": {"this_property": ["Our DFT code, r²SCAN+rVV10 single point with Bader charges (8 atoms, 288 k-points, spin-polarised): 4.2 min on 16 vCPUs (AMD EPYC)."]}}